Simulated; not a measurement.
{"formula": "C5H8NO4Tl", "space_group": "P2_1", "property": "relaxed structure and formation energy", "method": {"name": "r²SCAN+rVV10", "program": "dft", "known_error": "On molecular and organic crystals with hydrogen in our tests, none with a Hubbard U, it put 14 formation energies 0.1 eV per atom below their measured enthalpies, and made volumes 5% too small, on average. Its competing phases and elements may have used any of our builds. Put on one zero, their energies agreed within 0.13 meV per atom in nine of ten, but about one magnetic run in fifty ended in another state."}, "notes": ["The values with spin–orbit coupling rest on a further run, with no atom moved. All the others leave it out.", "The hull is built from a list of measured and predicted phases of these elements, in the same method. Most of those were relaxed by a learned potential and then loosely by DFT, which in a few left the potential's cell as it was.", "Without spin–orbit coupling, which lowers free atoms of Tl, Pb, Bi and Po, the cohesive energy is too high.", "The formation energy leaves out zero-point energy, which matters with so much hydrogen, and in our tests those of compounds rich in N–H bonds lay 0.06 to 0.19 eV per atom below their measured enthalpies.", "An organic compound can lie far above the hull and still keep, since its bonds change only over high barriers.", "The groups are judged by their atoms' distances, and leave out bonds to metals.", "A label such as Tl1 counts that element's sites, in the structure's order.", "The formation energy is relative to hcp Tl, graphite, O₂ molecules, N₂ molecules and H₂ molecules.", "Our list of phases has no other structure of this formula, so none was compared.", "The gap in r²SCAN+rVV10 is typically 20 to 30% too narrow, by our tests.", "With spin–orbit coupling a gap in r²SCAN+rVV10 is usually too narrow, so it needn't be nearer the real one than the gap without."], "caution": "Some of these results are doubtful; see the notes after them.", "values": {"formation_energy_eV_per_atom": -0.607, "energy_above_hull_meV_per_atom": 94, "cohesive_energy_eV_per_atom": 4.6, "band_gap_eV": 3.93, "gap_is_direct": false, "least_direct_gap_eV": 4.06, "density_g_per_cm3": 3.21, "volume_Å3_per_atom": 9.56, "magnetic_order": "none", "formation_energy_with_spin_orbit_eV_per_atom": -0.598, "band_gap_with_spin_orbit_eV": 3.77, "least_direct_gap_with_spin_orbit_eV": 3.9, "covalent_groups_of_non_metals_per_formula_unit": {"C5H8NO4": 1}, "dimensions_of_bonding": 2, "is_polar": true, "nearest_neighbours_Å": {"N–H": 1.03, "C–H": 1.09, "C–O": 1.25, "Tl–O": 2.6}, "neighbours": {"Tl1": "5 O at 2.65 to 2.88 Å [1 more O at 3.20 Å]", "Tl2": "6 O at 2.60 to 3.11 Å", "C1, C2, C8 and C9": "2 H at 1.09 to 1.10 Å (105 to 107° apart) and 2 C at 1.52 to 1.53 Å (C–C–C 112 to 115°)", "C3, C5, C6 and C10": "2 O at 1.25 to 1.27 Å (123 to 125° apart) and 1 C at 1.52 to 1.53 Å", "C4 and C7": "1 H at 1.09 Å, 1 N at 1.49 Å and 2 C at 1.52 to 1.53 Å", "O1 and O2": "1 C at 1.26 Å and 3 Tl at 2.65 to 2.87 Å", "O3, O4, O5 and O6": "1 C at 1.25 to 1.27 Å", "O7": "1 C at 1.26 Å and 2 Tl at 2.60 and 2.88 Å", "O8": "1 C at 1.26 Å and 3 Tl (1 at 2.69, 1 at 2.76 and 1 at 3.11 Å)", "N1 and N2": "3 H at 1.03 to 1.06 Å and 1 C at 1.49 Å", "H1, H3, H4, H5, H7, H9, H12, H13, H14 and H16": "1 C at 1.09 to 1.10 Å", "H2, H6, H8, H10 and H11": "1 N at 1.03 to 1.04 Å, facing 1 O at 1.76 to 1.89 Å (N–H···O 149 to 165°)", "H15": "1 N at 1.06 Å, facing 1 O at 1.66 Å (N–H···O 175°)"}, "shortest_distances_of_other_pairs_Å": {"Tl–C": 3.02}, "lowest_mixture_of_other_formulas": [{"formula": "(NH4)2CO3·H2O", "space_group": "Pnma", "share_of_atoms": 0.447, "formation_energy_eV_per_atom": -0.855, "structure_is_from": "OQMD"}, {"formula": "H2O", "space_group": "R-3", "share_of_atoms": 0.237, "formation_energy_eV_per_atom": -1.067, "structure_is_from": "the Materials Project"}, {"formula": "C", "share_of_atoms": 0.228}, {"formula": "Tl2CO3", "space_group": "C2/m", "share_of_atoms": 0.053, "formation_energy_eV_per_atom": -1.243, "structure_is_from": "the Materials Project"}, {"formula": "Tl", "share_of_atoms": 0.035}], "energy_above_that_mixture_meV_per_atom": 94}, "structure": {"cell": {"a": 9.367, "b": 5.289, "c": 15.175, "beta": 104.97}, "sites": [["Tl", "2a", 0.1764, -0.0088, 0.0808], ["Tl", "2a", 0.3138, 0.5004, 0.9097], ["C", "2a", 0.0057, 0.4873, 0.2265], ["C", "2a", 0.0121, 0.7448, 0.2719], ["C", "2a", 0.0485, 0.9915, 0.8767], ["C", "2a", 0.0674, 0.7286, 0.3754], ["C", "2a", 0.226, 0.6287, 0.4045], ["C", "2a", 0.2895, 0.6764, 0.6245], ["C", "2a", 0.4395, 0.8018, 0.6322], ["C", "2a", 0.4509, 0.9975, 0.7877], ["C", "2a", 0.473, 0.3322, 0.2686], ["C", "2a", 0.4753, 0.4975, 0.1104], ["O", "2a", 0.0581, 0.7814, 0.9175], ["O", "2a", 0.0816, 0.1994, 0.9175], ["O", "2a", 0.1742, 0.8061, 0.5916], ["O", "2a", 0.2474, 0.3961, 0.4134], ["O", "2a", 0.2889, 0.455, 0.6528], ["O", "2a", 0.3264, 0.795, 0.4145], ["O", "2a", 0.3378, 0.457, 0.0838], ["O", "2a", 0.4441, 0.0444, 0.9427], ["N", "2a", 0.0648, 0.9827, 0.4166], ["N", "2a", 0.419, 0.0479, 0.5833], ["H", "2a", 0.0059, 0.1061, 0.5986], ["H", "2a", 0.0399, 0.5637, 0.5971], ["H", "2a", 0.0669, 0.8589, 0.7482], ["H", "2a", 0.0836, 0.8729, 0.2459], ["H", "2a", 0.0983, 0.3292, 0.7443], ["H", "2a", 0.1043, 0.9614, 0.4866], ["H", "2a", 0.1141, 0.3952, 0.2433], ["H", "2a", 0.1343, 0.1127, 0.3976], ["H", "2a", 0.3354, 0.9415, 0.7784], ["H", "2a", 0.3671, 0.0156, 0.5158], ["H", "2a", 0.3578, 0.1764, 0.6098], ["H", "2a", 0.3635, 0.407, 0.2667], ["H", "2a", 0.4468, 0.1953, 0.7652], ["H", "2a", 0.4562, 0.142, 0.2395], ["H", "2a", 0.4787, 0.6345, 0.4148], ["H", "2a", 0.5033, 0.6813, 0.598]], "relaxed_in": "r²SCAN+rVV10", "before_relaxation": {"source": "a measured one from the Crystallography Open Database", "space_group": "P2_1", "cell": {"a": 9.429, "b": 5.326, "c": 15.726, "beta": 107.16}, "sites": [["Tl", "2a", 0.1726, 0, 0.0821], ["Tl", "2a", 0.3172, 0.5112, 0.9193], ["C", "2a", 0.0037, 0.4848, 0.2202], ["C", "2a", 0.0105, 0.7364, 0.2667], ["C", "2a", 0.0493, 0.9948, 0.8804], ["C", "2a", 0.0613, 0.7121, 0.368], ["C", "2a", 0.2206, 0.6137, 0.4022], ["C", "2a", 0.2869, 0.7001, 0.6191], ["C", "2a", 0.4372, 0.8207, 0.6296], ["C", "2a", 0.4428, 0.9995, 0.7824], ["C", "2a", 0.4746, 0.3549, 0.272], ["C", "2a", 0.4784, 0.5034, 0.1181], ["O", "2a", 0.0637, 0.7912, 0.9231], ["O", "2a", 0.077, 0.2086, 0.9184], ["O", "2a", 0.1718, 0.8298, 0.5841], ["O", "2a", 0.2404, 0.3825, 0.4081], ["O", "2a", 0.2852, 0.4791, 0.6468], ["O", "2a", 0.3211, 0.7793, 0.4188], ["O", "2a", 0.3399, 0.4768, 0.0909], ["O", "2a", 0.4409, 0.0408, 0.9324], ["N", "2a", 0.0519, 0.9623, 0.4083], ["N", "2a", 0.4173, 0.0654, 0.5811], ["H", "2a", 0.0049, 0.0952, 0.6141], ["H", "2a", 0.044, 0.5154, 0.6075], ["H", "2a", 0.062, 0.8748, 0.7597], ["H", "2a", 0.0785, 0.846, 0.2485], ["H", "2a", 0.087, 0.3135, 0.7519], ["H", "2a", 0.087, 0.9498, 0.4686], ["H", "2a", 0.1019, 0.4102, 0.2385], ["H", "2a", 0.1079, 0.0746, 0.3887], ["H", "2a", 0.3454, 0.9251, 0.7726], ["H", "2a", 0.3646, 0.0397, 0.5232], ["H", "2a", 0.3674, 0.1744, 0.6064], ["H", "2a", 0.383, 0.4426, 0.2686], ["H", "2a", 0.4286, 0.1711, 0.7609], ["H", "2a", 0.4486, 0.1906, 0.2454], ["H", "2a", 0.4922, 0.6307, 0.4161], ["H", "2a", 0.4941, 0.709, 0.6024]]}}, "measured": ["Measured at 100 K: a = 9.429 Å, b = 5.326 Å, c = 15.726 Å and β = 107.16° (Bodner et al., Dalton transactions, 2011; COD 7017063). The relaxed volume is 3.8% smaller. In the measured cell, the relaxed fractional coordinates put every atom but H within 0.21 Å of its measured place, and every H within 0.34 Å. A measured place of H is often rough, above all where it was found with X-rays, which hardly see H and put it too near the atom that it is bonded to."], "notes_on_the_results": {"notes": ["DFT reaches this structure both by itself and after a learned potential has taken the relaxation's first steps. No distortion of lower symmetry was looked for, except any that an order of spins or orbitals brings, so the crystal may be unstable against one.", "Through its 5 O, Tl1 shares edges with 4 Tl, and a corner with 1 Tl (Tl–O–Tl 96°). Through its 6 O, Tl2 shares edges with 4 Tl, and corners with 3 Tl (Tl–O–Tl 96 to 131°). That count leaves out C and N.", "The strongest bonds, judged by their lengths, form layers, and the shortest contact between those is O–H at 1.76 Å. Between atoms other than H it is O–N at 2.75 Å.", "No moments survive from a start with parallel spins.", "The band gap is indirect, from the zone-boundary point k = (0, 0.5, 0) to the zone-boundary point k = (0.5, 0, 0). The least direct gap lies at the zone-boundary point k = (0.5, 0, 0). Here k is in the reciprocal axes of the conventional cell.", "Its band edges weren't searched for again with spin–orbit coupling, so its gap with that may be too wide."]}, "run_times": {"relaxation_and_ground_state": ["The learned potential PET-MAD, first guess at the structure, which DFT may not use (76 atoms): 37 s on 4 vCPUs (AMD EPYC).", "r²SCAN+rVV10 single point, 3 runs (76 atoms): from 14 s (12 k-points) to 32 s (18 k-points, spin-polarised) on 16 vCPUs (AMD EPYC), summing to 77 s.", "r²SCAN+rVV10 relaxation, 4 runs (76 atoms): from 26 s (12 k-points, 7 steps) to 61 s (18 k-points, 12 steps) on 16 vCPUs (AMD EPYC), summing to 2.6 min.", "r²SCAN+rVV10 single point with band energies, 2 runs (76 atoms, 18 k-points): 39 s (bands at 22 k-points) and 46 s (bands at 42 k-points) on 16 vCPUs (AMD EPYC).", "r²SCAN+rVV10+SOC single point with band energies (76 atoms, 12 k-points, bands at 12 k-points): 53 s on 16 vCPUs (AMD EPYC).", "Together these used 1.7 vCPU-hours."]}}